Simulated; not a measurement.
{"formula": "IrCu2Zn2", "space_group": "C2/c", "property": "relaxed structure and formation energy", "method": {"name": "r²SCAN", "program": "dft", "known_error": "On alloys and other crystals with few anions or none in our tests, it missed measured formation enthalpies by 0.05 eV per atom and volumes by 1.5% on average. Its competing phases and elements may have used any of our builds. Put on one zero, their energies agreed within 0.13 meV per atom in nine of ten, but about one magnetic run in fifty ended in another state."}, "notes": ["A learned potential took the relaxation's first steps, and DFT finished it. No distortion of lower symmetry was looked for, except any that an order of spins or orbitals brings, so the crystal may be unstable against one.", "The values with spin–orbit coupling rest on a further run, with no atom moved. All the others leave it out.", "The hull is built from a list of measured and predicted phases of these elements, in the same method. Most of those were relaxed by a learned potential and then loosely by DFT, which in a few left the potential's cell as it was.", "In our tests the cohesive energies of 22 transition metals missed by 0.4 eV per atom on average, and a compound carries its elements' errors in proportion.", "The states at the Fermi level are averaged over about 0.1 eV.", "The formation energy is relative to fcc Ir, fcc Cu and hcp Zn.", "Our list of phases has no other structure of this formula, so none was compared."], "structure": {"cell": {"a": 8.804, "b": 4.664, "c": 6.773, "beta": 112.52}, "sites": [["Ir", "4e", 0, 0.1665, 0.25], ["Cu", "8f", 0.1001, 0.3399, 0.9495], ["Zn", "8f", 0.197, 0.1612, 0.6498]], "relaxed_in": "r²SCAN", "before_relaxation": {"source": "a calculated one from the Alexandria database", "space_group": "C2/c", "cell": {"a": 8.894, "b": 4.717, "c": 6.891, "beta": 112.39}, "sites": [["Ir", "4e", 0, 0.1709, 0.25], ["Cu", "8f", 0.0995, 0.3377, 0.9487], ["Zn", "8f", 0.1959, 0.1598, 0.6486]]}}, "values": {"formation_energy_eV_per_atom": -0.12, "energy_above_hull_meV_per_atom": 65, "cohesive_energy_eV_per_atom": 3.69, "band_gap_eV": 0.0, "states_at_fermi_level_per_eV_per_atom": 0.35, "unenhanced_sommerfeld_coefficient_mJ_per_K2_per_mol_of_atoms": 0.83, "density_g_per_cm3": 11.64, "volume_Å3_per_atom": 12.85, "magnetic_order": "none", "formation_energy_with_spin_orbit_eV_per_atom": -0.116, "band_gap_with_spin_orbit_eV": 0.0, "states_at_fermi_level_with_spin_orbit_per_eV_per_atom": 0.37, "dimensions_of_bonding": 3, "is_polar": false, "nearest_neighbours_Å": {"Cu–Zn": 2.58, "Ir–Zn": 2.59}, "neighbours": {"Ir": "6 Zn (2 at 2.59, 2 at 2.60 and 2 at 2.61 Å) and 6 Cu (4 at 2.64 and 2 at 2.70 Å) [anticuboctahedron]", "Cu": "6 Zn at 2.58 to 2.67 Å, 3 Cu (1 at 2.59 and 2 at 2.60 Å) and 3 Ir (2 at 2.64 and 1 at 2.70 Å) [anticuboctahedron]", "Zn": "6 Cu at 2.58 to 2.67 Å, 3 Ir (1 at 2.59, 1 at 2.60 and 1 at 2.61 Å) and 3 Zn (1 at 2.67 and 2 at 2.68 Å) [anticuboctahedron]"}, "shortest_distances_of_other_pairs_Å": {"Ir–Ir": 3.73}, "lowest_mixture_of_other_formulas": [{"formula": "IrCuZn2", "space_group": "P4/mmm", "share_of_atoms": 0.8, "formation_energy_eV_per_atom": -0.231, "structure_is_from": "Alexandria"}, {"formula": "Cu", "share_of_atoms": 0.2}], "energy_above_that_mixture_meV_per_atom": 65}, "notes_on_the_results": {"notes": ["No lower state came from starting with parallel or opposed spins."]}, "run_times": {"relaxation_and_ground_state": ["The learned potential PET-MAD, first guess at the structure, which DFT may not use (10 atoms): 17 s on 4 vCPUs (Intel Xeon).", "r²SCAN single point, 2 runs (10 atoms): 13 s (72 k-points, spin-polarised) and 14 s (240 k-points, light settings) on 4 vCPUs (AMD EPYC).", "r²SCAN single point, 9 runs: from 4 s (10 atoms, 240 k-points, spin-polarised, light settings) to 75 s (20 atoms, 120 k-points, spin-polarised, light settings) on 16 vCPUs, summing to 2.6 min.", "r²SCAN relaxation, 2 runs (10 atoms): 13 s (320 k-points, 5 steps) and 39 s (720 k-points, 4 steps) on 16 vCPUs (Intel Xeon).", "r²SCAN single point with band energies (10 atoms, 405 k-points, bands at 497 k-points): 17 s on 16 vCPUs (AMD EPYC).", "r²SCAN single point with density of states (10 atoms, 192 k-points, 1,536-point k-mesh for the density of states): 15 s on 16 vCPUs (AMD EPYC).", "r²SCAN+SOC single point with density of states (10 atoms, 192 k-points, 1,536-point k-mesh for the density of states): 43 s on 16 vCPUs (AMD EPYC).", "Together these used 79 vCPU-minutes."]}}